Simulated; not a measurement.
{"formula": "NpCo2B6", "space_group": "Immm", "property": "electric field gradients and quadrupole couplings", "method": {"name": "r²SCAN", "program": "dft", "known_error": "In our tests on 74 crystals, none a known magnet or with a U, 83 quadrupole couplings lay typically 10% from the measured ones, but small ones can be far off, and in four salts with nearly degenerate d orbitals Fe's Mössbauer splittings were mostly 1.6 to 3 times too large."}, "notes": ["The gradients are for atoms at rest. Vzz is the tensor's principal value of largest size. A coupling is the size of eQVzz/h, for the isotope's tabulated quadrupole moment Q (Stone, IAEA, INDC(NDS)-0833, 2021). A site's number counts its element's sites in the structure's order.", "Spin–orbit coupling is left out, which can move the gradients at and beside Np. In our tests it moved some heavy elements' by next to nothing, and Bi's in Bi₂Se₃ by over half.", "The remaining notes are on the crystal's structure and ground state.", "A partly filled 5f shell has several states in r²SCAN, and a calculation can end in one that is up to 0.1 eV per atom above the lowest, with another gap and another ranking of the magnetic orders. In our tests, r²SCAN's volumes for metals with moments on uranium, plutonium or americium ran from 6% too small to 15% too large.", "The ground state's moments on neptunium are the spins alone, without the orbital moments that spin–orbit coupling brings. The real moments on neptunium, and their order, may be quite different, and in many such metals they vanish.", "DFT can miss strong correlation in the 5f bands of neptunium, so the real states at the Fermi level may be quite different.", "r²SCAN can give a metal moments that are too large, or that the real one lacks, and can choose the wrong order."], "caution": "Some of these results are doubtful; see the notes after them.", "structure": {"cell": {"a": 3.132, "b": 6.14, "c": 8.206}, "sites": [["Np", "2a", 0, 0, 0], ["Co", "4j", 0.5, 0, 0.343], ["B", "4h", 0, 0.1443, 0.5], ["B", "8l", 0, 0.2368, 0.3043]], "relaxed_in": "r²SCAN", "starting_structure": "a calculated one from the Open Quantum Materials Database"}, "values": {"sites": {"Np": {"Vzz_1e21_V_per_m2": null}, "Co": {"Vzz_1e21_V_per_m2": -1.99, "asymmetry": 0.13, "isotope": "59Co", "quadrupole_coupling_size_MHz": 20.3, "highest_NQR_line_MHz": 4.33}, "B1": {"Vzz_1e21_V_per_m2": 1.02, "asymmetry": 0.22, "Vzz_axis": "along a", "isotope": "11B", "quadrupole_coupling_size_MHz": 0.997, "highest_NQR_line_MHz": 0.502}, "B2": {"Vzz_1e21_V_per_m2": 0.71, "asymmetry": 0.64, "isotope": "11B", "quadrupole_coupling_size_MHz": 0.698, "highest_NQR_line_MHz": 0.373}}}, "ground_state": {"method": "r²SCAN", "program": "dft", "energy_above_hull_meV_per_atom": 0, "magnetic_order": "antiferromagnetic"}, "notes_on_the_results": {"notes": ["In 10²¹ V/m², Vzz comes out as +5.34 (asymmetry 0.20) at Np. That isn't given as a value, since the f shell may be partly filled, and this calculation can't be relied on for which of its orbitals are filled.", "By Löwdin's projections, B1's p orbital along the axis of Vzz holds 0.83 electrons, and the two across it 0.88 each on average; B2's p orbital along the axis of Vzz holds 0.80 electrons, and the two across it 0.88 each on average. These counts move charge from anions to cations, so they compare only between sites with like neighbours, and to about 0.03 electron. In our tests an imbalance of under 0.2 electron followed the gradient poorly.", "At Co, a coarser mesh of k-points may change the gradient by up to a quarter, or by 0.04 × 10²¹ V/m² where it is small.", "The gradients are those of the magnetic state, whose order, uneven filling of the orbitals or slight distortion can give a site a gradient or an asymmetry that the structure's symmetry forbids. Where it makes a site's atoms differ, the largest is given. Vzz runs from +0.94 to +1.02 at B1, from +0.66 to +0.71 at B2 and from −1.99 to −1.52 at Co. An NQR line leaves out the hyperfine field of that order, which would split it.", "The remaining notes are on the crystal's structure and ground state.", "In its magnetic order, a distortion shifts atoms by up to 0.01 Å, which is averaged out in the structure that is given."]}, "run_times": {"this_property": ["r²SCAN single point with electric field gradients, 2 runs (36 atoms, spin-polarised): 74 s (192 k-points) and 6.0 min (336 k-points) on 16 vCPUs (Intel Xeon).", "r²SCAN single point (36 atoms, 288 k-points, spin-polarised): 3.6 min on 16 vCPUs (Intel Xeon).", "Together these used 2.9 vCPU-hours."]}}